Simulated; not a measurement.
{"formula": "Sc4Cu2AgAl", "space_group": "R-3m", "property": "optical response and colour of a metal", "method": {"name": "r²SCAN", "program": "dft", "known_error": "In our tests on 21 metals, its reflectance near 633 nm missed the measured one by 4 percentage points in the median, but by 19 to 28 in copper, TiN and AuAl₂, and in an earlier test by 38 in VN."}, "notes": ["The spectrum is that of independent particles, without local fields or spin–orbit coupling. The free electrons' damping isn't calculated, but taken as 0.1 eV. The transitions between bands are smeared by 0.1 eV, and their lifetimes, which would smooth peaks and dips, are left out.", "A reflectance is a flat surface's at normal incidence, and the colour is that of its mirror reflection in daylight. They and ε are means over polarisations. The film is free-standing and has that mean ε, and the sunlight is AM1.5G. The sphere is far smaller than the wavelength, and a value for a range is a mean over photon energy.", "r²SCAN puts the filled d bands of Cu too high, so any transitions from them begin too low, in a true metal by some tenths of an eV.", "The lowest plasmon is taken as the first energy at which ε₁ rises through zero with an ε₂ under 2, or under 5 if that zero is sharp. The strongest peak of energy loss can lie far higher. Over 8 eV ε₁ often grazes zero, so the plasmon can be many eV wide, and another zero could have counted. Its energy hasn't been tested against measurement."], "structure": {"cell": {"a": 4.693, "c": 23.162}, "sites": [["Sc", "6c", 0, 0, 0.124], ["Sc", "6c", 0, 0, 0.375], ["Cu", "6c", 0, 0, 0.2435], ["Ag", "3a", 0, 0, 0], ["Al", "3b", 0, 0, 0.5]], "relaxed_in": "r²SCAN", "starting_structure": "a calculated one from the Alexandria database"}, "values": {"unscreened_plasma_energy_of_free_electrons_eV": 3.97, "least_unscreened_plasma_energy_over_polarisations_eV": 3.41, "polarisation_of_plasmon_and_onset": "across c", "lowest_plasmon_eV": 13.01, "interband_onset_eV": null, "reflectance_percent": {"450 nm": 44, "550 nm": 43, "633 nm": 47, "650 nm": 47}, "permittivity_at_633_nm": {"ε1": -0.32, "ε2": 13}, "interband_ε2": {"0.5 eV": 59, "0.75 eV": 22, "1 eV": 13, "1.25 eV": 12, "1.5 eV": 13, "2 eV": 12, "3 eV": 9.3, "5 eV": 9.5}, "plasmonic_quality_−ε1/ε2_at_633_nm": 0.02, "colour_CIELAB": {"L*": 72, "a*": 2, "b*": 0, "C*": 3}, "sunlight_absorbed_by_an_opaque_piece_percent": 46, "daylight_through_a_10_nm_film_percent": 36, "width_of_hyperbolic_range_eV": 0.0, "absorption_of_a_small_sphere_in_water_um2_per_um3": {"400 to 700 nm": 21, "700 to 1350 nm": 9.5}, "mean_interband_ε2_from_800_to_2500_nm": 20}, "ground_state": {"method": "r²SCAN", "program": "dft", "energy_above_hull_meV_per_atom": 27, "magnetic_order": "none"}, "notes_on_the_results": {"notes": ["The free electrons' plasma energy is 3.97 eV (4.2 across c and 3.4 along c). The plasmon is given for light polarised across c, where the crystal conducts best. That polarisation's ε₁ first rises through zero at 1.47 eV, but with an ε₂ of 12 that is too damped to count as a plasmon. The lowest zero that is sharp, or has little loss, is the plasmon at 13.01 eV.", "Up to 8 eV, the mean ε₂ of the transitions between bands has local peaks of 9.6 at 4.9 eV and 9.2 at 6.1 eV. For light polarised across c, the ε₂ of the transitions between bands is already over 1 at 0.3 eV, the lowest energy that is looked at, so no onset is given. A clear window, in which it stays under 1 just above the plasmon, is looked for only where the plasmon lies under 5 eV.", "The absorption of a small sphere of it in water has no strong, clear peak between 0.5 and 5 eV, but rises to 49 μm² per μm³ by 5 eV. The sphere's plasmon needs ε₁ near −3.5 and a small ε₂.", "From 2.70 eV to 3.03 eV, ε₁ is negative for one polarisation and positive for another, and that is the widest of several such stretches. But to count as hyperbolic it has to be larger in size than ε₂ in both, and no such range is 0.05 eV wide. Within that stretch it comes nearest at 2.88 eV, where ε is −0.60 + 10i across c and 0.32 + 10i along c."]}, "run_times": {"this_property": ["r²SCAN single point with independent-particle optics (8 atoms, 500 k-points, 117 bands, k·p interpolation between the k-points): 66 s on 4 vCPUs (AMD EPYC)."]}}